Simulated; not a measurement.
{"formula": "La2InSi2", "space_group": "P4/mbm", "property": "optical response and colour of a metal", "method": {"name": "r²SCAN", "program": "dft", "known_error": "In our tests on 21 metals, its reflectance near 633 nm missed the measured one by 4 percentage points in the median, but by 19 to 28 in copper, TiN and AuAl₂, and in an earlier test by 38 in VN."}, "notes": ["The spectrum is that of independent particles, without local fields or spin–orbit coupling. The free electrons' damping isn't calculated, but taken as 0.1 eV. The transitions between bands are smeared by 0.1 eV, and their lifetimes, which would smooth peaks and dips, are left out.", "A reflectance is a flat surface's at normal incidence, and the colour is that of its mirror reflection in daylight. They and ε are means over polarisations. The film is free-standing and has that mean ε, and the sunlight is AM1.5G. The sphere is far smaller than the wavelength, and a value for a range is a mean over photon energy. The dip is the lowest clear local minimum from 390 to 750 nm, and its place is only rough.", "r²SCAN misplaces the f levels of La, so the transitions from or to them are unreliable.", "The lowest plasmon is taken as the first energy at which ε₁ rises through zero with an ε₂ under 2, or under 5 if that zero is sharp. The strongest peak of energy loss can lie far higher. Over 8 eV ε₁ often grazes zero, so the plasmon can be many eV wide, and another zero could have counted. Its energy hasn't been tested against measurement."], "caution": "The crystal's structure or ground state is in some doubt; see the notes after the results.", "values": {"unscreened_plasma_energy_of_free_electrons_eV": 3.22, "least_unscreened_plasma_energy_over_polarisations_eV": 3.02, "polarisation_of_plasmon_and_onset": "along c", "lowest_plasmon_eV": 13.49, "interband_onset_eV": null, "reflectance_percent": {"450 nm": 48, "550 nm": 56, "633 nm": 55, "650 nm": 54}, "permittivity_at_633_nm": {"ε1": 3.7, "ε2": 23}, "dip_in_reflectance": {"wavelength_nm": 450, "reflectance_percent": 48}, "interband_ε2": {"0.5 eV": 28, "0.75 eV": 25, "1 eV": 28, "1.25 eV": 28, "1.5 eV": 30, "2 eV": 23, "3 eV": 16, "5 eV": 7.4}, "colour_CIELAB": {"L*": 79, "a*": -2, "b*": 6, "C*": 6}, "sunlight_absorbed_by_an_opaque_piece_percent": 45, "daylight_through_a_10_nm_film_percent": 20, "width_of_hyperbolic_range_eV": 0.0, "absorption_of_a_small_sphere_in_water_um2_per_um3": {"400 to 700 nm": 15, "700 to 1350 nm": 4.5}, "mean_interband_ε2_from_800_to_2500_nm": 28}, "structure": {"cell": {"a": 7.572, "c": 4.466}, "sites": [["La", "4g", 0.1814, 0.6814, 0], ["In", "2b", 0, 0, 0.5], ["Si", "4h", 0.3899, 0.8899, 0.5]], "relaxed_in": "r²SCAN", "starting_structure": "a calculated one from the Alexandria database"}, "ground_state": {"method": "r²SCAN", "program": "dft", "energy_above_hull_meV_per_atom": 16, "magnetic_order": "none"}, "notes_on_the_results": {"notes": ["The free electrons' plasma energy is 3.22 eV (3.0 across c and 3.6 along c). The plasmon is given for light polarised along c, where the crystal conducts best. That polarisation's ε₁ first rises through zero at 0.85 eV, but with an ε₂ of 17 that is too damped to count as a plasmon. The lowest zero that is sharp, or has little loss, is the plasmon at 13.49 eV.", "Up to 8 eV, the mean ε₂ of the transitions between bands has a local peak of 31 at 1.4 eV. For light polarised along c, the ε₂ of the transitions between bands is already over 1 at 0.3 eV, the lowest energy that is looked at, so no onset is given. A clear window, in which it stays under 1 just above the plasmon, is looked for only where the plasmon lies under 5 eV.", "At 633 nm, by axis, ε is 7.0 + 26i across c and −2.9 + 18i along c.", "The absorption of a small sphere of it in water has no strong, clear peak between 0.5 and 5 eV, but rises to 70 μm² per μm³ by 5 eV. The sphere's plasmon needs ε₁ near −3.5 and a small ε₂.", "From 2.67 eV to 4.16 eV, ε₁ is negative for one polarisation and positive for another, and that is the widest of several such stretches. But to count as hyperbolic it has to be larger in size than ε₂ in both, and no such range is 0.05 eV wide. Within that stretch it comes nearest at 3.84 eV, where ε is −3.9 + 10i across c and 3.4 + 10i along c.", "The remaining notes are on the crystal's structure and ground state.", "The crystal lies 16 meV per atom above another structure of this formula, one from the Materials Project in space group Pbam."]}, "run_times": {"this_property": ["r²SCAN single point with independent-particle optics (10 atoms, 224 k-points, 112-point k-mesh for the optics, 164 bands, k·p interpolation between the k-points): 2.1 min on 4 vCPUs (AMD EPYC)."]}}